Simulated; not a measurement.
{"material": "amorphous Fe₆₀Co₂₈Zr₁₂", "nominal_atomic_percent": {"Co": 28.0, "Fe": 60.0, "Zr": 12.0}, "how_its_cells_were_made": "The learned potential PET-OMat-S 1.0 cooled 4 melts of about 100 atoms (starting temperature 1700 to 1900 K) at 13 to 15 K/ps, with its pressure corrected to DFT's, to 45% of their starting temperature, and then to 300 K in a few ps. VASP, in r²SCAN at one k-point, with collinear spin from a ferromagnetic start, then relaxed each glass's atoms and volume at 0 K. So fast a quench leaves more disorder than a real glass has, and the composition may really crystallise or unmix.", "cell": "Number 3 of 4. One cell's values scatter about the glass's.", "atoms_in_the_cell": {"Co": 28, "Fe": 60, "Zr": 12}, "structure": {"method": "A learned potential's quench, relaxed in r²SCAN by VASP.", "cubic_cell_side_angstrom": 10.886, "positions_angstrom": {"Co": [[0.65, 5.22, 0.44], [9.38, 9.47, 5.16], [3.1, 10.06, 1.15], [10.68, 1.55, 10.86], [0.17, 8.43, 6.46], [4.99, 9.45, 9.58], [3.17, 5.43, 10.77], [6.69, 1.84, 3.09], [0.4, 9.0, 8.85], [4.66, 3.05, 10.53], [3.98, 8.67, 3.05], [2.07, 6.89, 1.68], [2.74, 1.42, 5.72], [9.86, 10.7, 9.18], [10.28, 0.71, 4.07], [6.36, 5.02, 9.34], [4.23, 2.4, 3.75], [1.69, 8.88, 2.99], [0.1, 7.59, 4.15], [5.77, 4.04, 2.57], [1.31, 0.02, 10.28], [6.53, 7.59, 10.72], [6.36, 3.4, 5.01], [8.94, 7.06, 5.9], [3.62, 0.56, 10.07], [10.28, 7.13, 1.65], [0.56, 3.0, 1.6], [0.72, 5.25, 2.96]], "Fe": [[0.86, 1.39, 8.18], [0.27, 2.24, 5.89], [1.47, 7.09, 10.23], [4.33, 8.32, 6.9], [8.42, 4.18, 8.77], [10.0, 3.69, 10.4], [8.39, 1.44, 9.93], [4.07, 7.74, 0.73], [9.52, 10.5, 0.68], [1.95, 7.5, 7.76], [1.88, 5.31, 8.6], [9.57, 8.19, 10.27], [10.35, 10.82, 6.82], [5.28, 1.08, 5.43], [3.81, 1.8, 8.08], [4.92, 1.48, 1.43], [5.44, 5.46, 0.47], [8.52, 7.86, 3.62], [3.92, 9.92, 5.18], [3.14, 0.3, 3.3], [7.53, 6.06, 2.0], [4.58, 4.85, 4.44], [1.15, 10.3, 4.8], [4.36, 3.34, 6.22], [2.61, 6.32, 3.89], [7.71, 6.86, 8.78], [8.02, 3.78, 3.35], [5.55, 9.81, 0.93], [0.75, 9.0, 0.67], [0.75, 0.23, 2.0], [7.55, 9.82, 9.96], [7.72, 0.02, 7.67], [5.93, 0.94, 9.97], [9.27, 1.98, 7.78], [2.35, 3.87, 4.72], [8.13, 8.56, 1.27], [4.17, 4.25, 8.48], [9.61, 4.57, 1.74], [7.28, 0.55, 1.11], [10.4, 3.4, 3.91], [9.25, 1.8, 2.16], [9.43, 5.72, 3.87], [5.54, 10.71, 3.25], [2.51, 1.54, 1.26], [6.48, 8.66, 8.05], [2.71, 9.03, 9.9], [4.7, 7.29, 4.81], [1.48, 1.97, 3.6], [2.16, 3.41, 7.14], [10.84, 3.69, 8.07], [10.2, 9.45, 2.84], [8.61, 5.88, 10.76], [7.95, 10.31, 3.13], [8.97, 8.77, 7.69], [3.33, 5.78, 6.46], [4.75, 6.29, 2.54], [6.88, 6.01, 4.26], [6.26, 8.18, 2.75], [5.21, 10.73, 7.57], [2.31, 8.11, 5.45]], "Zr": [[2.02, 3.04, 9.98], [3.06, 4.14, 2.03], [7.28, 3.34, 0.53], [6.49, 2.57, 7.86], [4.35, 6.89, 9.07], [8.78, 4.28, 6.13], [2.42, 10.23, 7.5], [8.18, 1.33, 5.22], [6.09, 5.74, 6.76], [10.27, 6.3, 8.49], [0.67, 5.59, 5.84], [6.71, 9.09, 5.46]]}}, "density": {"method": "The volume that VASP's r²SCAN gave after the learned potential's quench.", "known_error": "Against 31 measured amorphous metals it was 3% high on average, and its root-mean-square error in a change was 9%.", "g_per_cm3": 7.85}}